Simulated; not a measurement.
{"formula": "MnZn4", "space_group": "C2/m", "property": "magnetocrystalline anisotropy and orbital moments", "method": {"name": "r²SCAN with spin–orbit coupling, in the projected form, by second variation, summed by tetrahedra", "program": "dft", "known_error": "On 20 ferromagnetic metals in our tests, given their measured structures and orders, it had the measured easy direction for 16 and the anisotropy constant within a factor of two for 10, but another order can reverse its sign. r²SCAN has no unique form for spins that can tilt. On 60 random magnets with small cells, in the DFT code but with smearing, older PAW data and coarser k-meshes, the spin–orbit part in its multicollinear form, which we trust less, differed from the projected form's by a median of 21%, and had the other sign for 6. In the projected form, second variation came within 10% of self-consistent runs for 56 of the 58 of those that had both."}, "notes": ["An element's sites are numbered as they come in the structure.", "The remaining notes are on the crystal's structure and ground state.", "r²SCAN can give a metal moments that are too large, or that the real one lacks, and can choose the wrong order."], "caution": "The crystal's structure or ground state is in some doubt; see the notes after the results.", "structure": {"cell": {"a": 8.1, "b": 3.941, "c": 5.862, "beta": 131.09}, "sites": [["Mn", "2a", 0, 0, 0], ["Zn", "4i", 0.2017, 0, 0.6094], ["Zn", "4i", 0.4088, 0, 0.2068]], "relaxed_in": "r²SCAN", "starting_structure": "a calculated one from the Alexandria database"}, "values": {"anisotropy_constant_MJ_per_m3": 0.056, "anisotropy_energy_meV_per_magnetic_atom": 0.025, "easy_axis": "b", "hard_axis": "[0.52 0 1]", "direction_is_clear_of_the_k_point_error": true, "orbital_moments_μB": {"spins along b": {"Mn": 0.011}, "spins along [1 0 −0.17]": {"Mn": 0.012}}}, "ground_state": {"method": "r²SCAN", "program": "dft", "energy_above_hull_meV_per_atom": 42, "magnetic_order": "antiferromagnetic"}, "notes_on_the_results": {"notes": ["In the calculated order, spins are parallel out to 4.50 Å, and opposed in all of the Mn–Mn pairs at 4.84 Å and in all at 5.86 Å. The real crystal's pattern can be another.", "Spin–orbit coupling is added to the collinear state by second variation. In r²SCAN the spin moments within atomic spheres are Mn ±3.73, Zn2 ±0.03 μB.", "The easiest direction is b. Spins along [1 0 −0.17] cost 0.0246 meV per magnetic atom more, and along [0.52 0 1], the hardest, 0.1225. The barrier between the first two is K = 0.056 MJ/m³, to within about 0.013 from the k-points and how they are summed.", "In meV per magnetic atom, the energy along [1 0 −0.17] less that along b is made of +0.0203 from spin–orbit coupling in second variation with smearing, −0.0003 from removing the smearing and +0.0046 from the dipolar fields between the atoms (without a sample's shape). Half the change in each element's spin–orbit energy is Mn +0.0045, Zn +0.0160. That splits what two elements cause together equally between them, and would add up to the first part if second order were exact.", "Orbital moments are means over a site's atoms, projected on orthogonalised (Löwdin) atomic orbitals, in second variation, and positive where parallel to the atom's spin.", "The dipolar part is summed over the spin density of the run without spin–orbit coupling. It leaves out each atom's field on itself, taking an atom to be all the points that lie nearest to it. With touching spheres as the atoms, it would be +0.0028 meV per magnetic atom, in place of +0.0046.", "In its projected form, r²SCAN sees the spin density only along the direction that is being tested, so a tilt of the spins away from that direction has no exchange field.", "The finest k-mesh has 2,400 points. The directions' energies are summed on it by tetrahedra, which have no smearing but converge more slowly with the k-mesh. The density, the spin and orbital moments and the elements' shares have a Gaussian smearing of 0.1 eV. The PAW data and the cutoff, of 528 eV, are the defaults of the DFT code.", "The anisotropy is for 0 K, and includes the dipolar energy. We haven't tested the orbital moments against measurements. The anisotropy belongs to the distorted crystal, and can be quite different in space group I4/m, with which the relaxation began.", "The remaining notes are on the crystal's structure and ground state.", "The crystal's relaxation began in space group I4/m with 5 atoms in the primitive cell, and didn't keep that symmetry."]}, "run_times": {"this_property": ["r²SCAN single point (10 atoms, 300 k-points, spin-polarised): 17 s on 4 vCPUs (Intel Xeon).", "NumPy and SciPy, dipolar sum over the spin density: 3 s on 4 vCPUs (Intel Xeon).", "r²SCAN single point with force-theorem magnetic anisotropy, continued from the converged state (10 atoms, 300 k-points, 2,400-point k-mesh for the non-self-consistent bands, spin-polarised): 5.0 min on 4 vCPUs (Intel Xeon).", "Together these used 21 vCPU-minutes."]}}